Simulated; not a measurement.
{"formula": "Sr4MgZn", "space_group": "P4/mmm", "property": "optical response and colour of a metal", "method": {"name": "r²SCAN", "program": "dft", "known_error": "In our tests on 21 metals, its reflectance near 633 nm missed the measured one by 4 percentage points in the median, but by 19 to 28 in copper, TiN and AuAl₂, and in an earlier test by 38 in VN."}, "notes": ["The spectrum is that of independent particles, without local fields or spin–orbit coupling. The free electrons' damping isn't calculated, but taken as 0.1 eV. The transitions between bands are smeared by 0.1 eV, and their lifetimes, which would smooth peaks and dips, are left out.", "A reflectance is a flat surface's at normal incidence, and the colour is that of its mirror reflection in daylight. They and ε are means over polarisations. The film is free-standing and has that mean ε, and the sunlight is AM1.5G. The sphere is far smaller than the wavelength, and a value for a range is a mean over photon energy. The dip is the lowest clear local minimum from 390 to 750 nm, and its place is only rough.", "The lowest plasmon is taken as the first energy at which ε₁ rises through zero with an ε₂ under 2, or under 5 if that zero is sharp. The strongest peak of energy loss can lie far higher. Over 8 eV ε₁ often grazes zero, so the plasmon can be many eV wide, and another zero could have counted. Its energy hasn't been tested against measurement."], "structure": {"cell": {"a": 4.055, "c": 14.702}, "sites": [["Sr", "2g", 0, 0, 0.3745], ["Sr", "2h", 0.5, 0.5, 0.1475], ["Mg", "1a", 0, 0, 0], ["Zn", "1d", 0.5, 0.5, 0.5]], "relaxed_in": "r²SCAN", "starting_structure": "a calculated one from the Open Quantum Materials Database"}, "values": {"unscreened_plasma_energy_of_free_electrons_eV": 3.42, "least_unscreened_plasma_energy_over_polarisations_eV": 3.17, "polarisation_of_plasmon_and_onset": "across c", "lowest_plasmon_eV": 8.74, "interband_onset_eV": null, "reflectance_percent": {"450 nm": 47, "550 nm": 63, "633 nm": 71, "650 nm": 71}, "permittivity_at_633_nm": {"ε1": -8.5, "ε2": 5.9}, "dip_in_reflectance": {"wavelength_nm": 400, "reflectance_percent": 39}, "interband_ε2": {"0.5 eV": 55, "0.75 eV": 29, "1 eV": 17, "1.25 eV": 16, "1.5 eV": 14, "2 eV": 5.3, "3 eV": 3.9, "5 eV": 2.3}, "plasmonic_quality_−ε1/ε2_at_633_nm": 1.4, "colour_CIELAB": {"L*": 83, "a*": 4, "b*": 16, "C*": 16}, "sunlight_absorbed_by_an_opaque_piece_percent": 33, "daylight_through_a_10_nm_film_percent": 60, "width_of_hyperbolic_range_eV": 0.0, "absorption_of_a_small_sphere_in_water_um2_per_um3": {"400 to 700 nm": 51, "700 to 1350 nm": 6.8}, "mean_interband_ε2_from_800_to_2500_nm": 23}, "ground_state": {"method": "r²SCAN", "program": "dft", "energy_above_hull_meV_per_atom": 25, "magnetic_order": "none"}, "notes_on_the_results": {"notes": ["The free electrons' plasma energy is 3.42 eV (3.5 across c and 3.2 along c). The plasmon is given for light polarised across c, where the crystal conducts best. With the transitions between bands, the lowest plasmon lies at 8.74 eV, where that polarisation's ε₁ rises through zero and ε₂, with the free electrons' part, is 0.41.", "Up to 8 eV, the mean ε₂ of the transitions between bands has a local peak of 4.6 at 3.3 eV. For light polarised across c, the ε₂ of the transitions between bands is already over 1 at 0.3 eV, the lowest energy that is looked at, so no onset is given. A clear window, in which it stays under 1 just above the plasmon, is looked for only where the plasmon lies under 5 eV.", "Between 0.5 and 5 eV, a small sphere of it in water absorbs with its most prominent peak at 3.68 eV, where its cross-section for each volume is 117 μm² per μm³ and ε is −2.7 + 3.0i for the polarisation that absorbs most. The sphere's plasmon needs ε₁ near −3.5 and a small ε₂."]}, "run_times": {"this_property": ["r²SCAN single point with independent-particle optics (6 atoms, 256 k-points, 128-point k-mesh for the optics, 117 bands, k·p interpolation between the k-points): 62 s on 4 vCPUs (AMD EPYC)."]}}